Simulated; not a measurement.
{"formula": "Li3Pa2PuTe6", "space_group": "C2/m", "property": "effective masses", "method": {"name": "r²SCAN+rVV10 without spin–orbit coupling or phonons, as the bare bands' conductivity masses, averaged over each edge's carriers at 300 K", "program": "The DFT code and BoltzTraP2 26.3.1", "known_error": "Our tests don't cover masses that fail their checks, or that are from a gap under 0.1 eV."}, "notes": ["Carrier masses, by BoltzTraP2 on the DFT code's bands in r²SCAN+rVV10 without spin–orbit coupling, whose gap is 0.09 eV. They are averaged over the carriers in all of a band edge's valleys at 300 K, with one relaxation time. The figures in these notes are only a guide, and aren't given as values.", "In reality an actinide's 5f bands are much changed by spin–orbit coupling and by correlation, which are left out, so the figures for any edge that is made of them are only a rough guide.", "The remaining notes are on the crystal's structure and ground state.", "Few compounds of Pa have been made, so a missing competing phase is likelier than usual.", "A partly filled 5f shell has several states in r²SCAN, and a calculation can end in one that is up to 0.1 eV per atom above the lowest, with another gap and another ranking of the magnetic orders.", "The ground state's moments on protactinium and plutonium are the spins alone, without the orbital moments that spin–orbit coupling brings. The real moments on protactinium and plutonium, and their order, may be quite different, or they may vanish.", "r²SCAN+rVV10 can choose the wrong magnetic order, or give one to a crystal that really has none."], "caution": "Some of these results are doubtful; see the notes after them.", "structure": {"cell": {"a": 7.45, "b": 12.894, "c": 7.615, "beta": 109.02}, "sites": [["Li", "2a", 0, 0, 0], ["Li", "4g", 0, 0.3338, 0], ["Pa", "4h", 0, 0.1659, 0.5], ["Pu", "2d", 0, 0.5, 0.5], ["Te", "4i", 0.2507, 0, 0.765], ["Te", "8j", 0.2435, 0.1693, 0.2372]], "relaxed_in": "r²SCAN+rVV10", "starting_structure": "a calculated one from the Alexandria database"}, "values": {"electron_mass_mₑ": null, "hole_mass_mₑ": null}, "ground_state": {"method": "r²SCAN+rVV10", "program": "dft", "energy_above_hull_meV_per_atom": 31, "magnetic_order": "antiferromagnetic"}, "notes_on_the_results": {"notes": ["Electrons: 1.51 mₑ along a, 1.62 along b and 13.5 normal to the ab plane, with a harmonic mean of 2.21. Their density-of-states mass, with all bands and valleys, is 4.24 mₑ. At the edge's own wavevector, the next band of its spin lies 0.16 eV higher. Among the states within 0.1 eV of the edge, that vertical distance falls to about 0.02 eV.", "Holes: 2.64 mₑ at 3° from a, 2.69 along b and 17.7 at 3° from the normal to the ab plane, with a harmonic mean of 3.72. Their density-of-states mass, with all bands and valleys, is 5.66 mₑ. At the edge's own wavevector, the next band of its spin lies 0.06 eV lower. Among the states within 0.1 eV of the edge, that vertical distance falls to zero.", "The magnetic cell is twice as large as the crystal's primitive cell. That folds the bands, so the next band can be the same one, brought from another wavevector.", "With a gap under 0.1 eV the masses are unsure, since a slight error in the levels could close it, or change a light mass greatly.", "The remaining notes are on the crystal's structure and ground state.", "Spin–orbit coupling, which is left out, splits the 5f bands of protactinium and plutonium, and may change the band gap markedly.", "In r²SCAN+rVV10, a gap as narrow as this crystal's is often half the real one, or less."]}, "run_times": {"this_property": ["r²SCAN+rVV10 single point with band energies, 7 runs (24 atoms, 147 k-points, spin-polarised): from 6.7 min (bands at 34 k-points) to 17 min (bands at 256 k-points) on 16 vCPUs (Intel Xeon), summing to 88 min.", "BoltzTraP2, band interpolation and Boltzmann transport (24 atoms, 24 bands, 502 irreducible k-points): 31 s on 4 vCPUs (AMD EPYC).", "Together these used 24 vCPU-hours."]}}